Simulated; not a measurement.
{"formula": "AuRhSe2", "space_group": "R-3m", "property": "phonon spectrum", "method": {"name": "harmonic phonons by finite displacements in r²SCAN", "program": "Our DFT code for the forces and phonopy 4.13 for the interpolation, with our own scripts for the force constants and sums", "known_error": "In our tests of r²SCAN, 11 of 136 crystals with a measured structure had an imaginary mode, and in 7 crystals whose lowest mode was at 20i to 73i cm⁻¹, VASP's lay within 9 cm⁻¹ of it."}, "notes": ["The force constants are from frozen waves at 8 distinct wavevectors, on a superlattice that is at least 14 Å across.", "The LO–TO splitting is from Born charges and ε∞ found by perturbation theory in our DFT code with r²SCAN.", "The optical frequencies at Γ are without the shift of the longitudinal modes.", "The zone's boundary is listed only where a wave doubles the cell.", "The dispersion's lines are in the reciprocal axes of the conventional cell, and run from Γ up to the wave that doubles the primitive cell. A point with * is interpolated, which is least sure for the lowest branches, and can make a real mode imaginary. At ζ = 0 the longitudinal modes have their shift for that direction.", "A negative frequency is an imaginary one.", "Wavevectors q are in the reciprocal axes of the conventional cell.", "The values leave out spin–orbit coupling.", "The remaining notes are on the crystal's structure and ground state.", "With spin–orbit coupling a gap in r²SCAN is usually too narrow, so it needn't be nearer the real one than the gap without."], "caution": "Some of these results are doubtful; see the notes after them.", "values": {"has_imaginary_modes": true, "most_imaginary_frequency_cm-1": -19, "most_imaginary_at": "q = (0, 1/2, 1)", "highest_frequency_cm-1": 286, "optical_frequencies_at_gamma_cm-1": [66, 66, 167, 180, 180, 265, 282, 282, 285], "highest_longitudinal_frequency_at_gamma_cm-1": 286, "frequencies_at_zone_boundary_cm-1": {"q = (0, 1/2, 1)": [-19, 38, 90, 125, 165, 174, 206, 224, 231, 244, 261, 272], "q = (0, 0, 3/2)": [22, 22, 52, 52, 107, 130, 188, 188, 275, 276, 277, 277], "q = (1/2, 0, 1/2)": [24, 45, 92, 119, 145, 183, 216, 220, 227, 251, 258, 259]}, "dispersion_cm-1": {"(ζ, 0, 0)": {"ζ = 0": [0, 0, 0, 66, 69, 167, 180, 180, 265, 282, 282, 285], "ζ = 3/8*": [27, 41, 75, 111, 153, 179, 183, 221, 245, 253, 257, 269], "ζ = 3/4": [31, 48, 75, 84, 125, 148, 193, 208, 258, 259, 268, 271], "ζ = 9/8*": [32, 41, 60, 63, 88, 146, 188, 195, 267, 273, 274, 279], "ζ = 3/2": [-19, 38, 90, 125, 165, 174, 206, 224, 231, 244, 261, 272]}, "(ζ, ζ, 0)": {"ζ = 0": [0, 0, 0, 66, 69, 167, 180, 180, 265, 282, 282, 285], "ζ = 1/6*": [34, 37, 55, 98, 143, 152, 193, 208, 258, 259, 261, 271], "ζ = 1/4": [31, 32, 82, 135, 145, 178, 207, 218, 239, 248, 250, 261], "ζ = 1/3*": [19, 32, 92, 143, 168, 168, 218, 220, 234, 238, 245, 257], "ζ = 1/2": [-19, 38, 90, 125, 165, 174, 206, 224, 231, 244, 261, 272]}, "(0, 0, ζ)": {"ζ = 0": [0, 0, 0, 66, 66, 169, 180, 180, 265, 282, 282, 286], "ζ = 3/8*": [8, 8, 32, 64, 64, 166, 181, 181, 266, 281, 281, 285], "ζ = 3/4*": [15, 15, 60, 60, 63, 157, 184, 184, 268, 280, 280, 283], "ζ = 9/8*": [20, 20, 55, 55, 90, 142, 187, 187, 271, 278, 278, 280], "ζ = 3/2": [22, 22, 52, 52, 107, 130, 188, 188, 275, 276, 277, 277]}}, "density_of_states": {"bin_width_cm-1": 20, "percent_of_modes": [2, 10, 5, 4, 7, 3, 4, 9, 3, 9, 8, 6, 15, 14, 1], "percent_imaginary": 0.8}, "mean_frequency_cm-1": null, "zero_point_energy_meV_per_atom": null, "vibrational_entropy_J_per_K_mol_atoms": null, "isochoric_heat_capacity_J_per_K_mol_atoms": null}, "structure": {"cell": {"a": 3.721, "c": 21.993}, "sites": [["Au", "3a", 0, 0, 0], ["Rh", "3b", 0, 0, 0.5], ["Se", "6c", 0, 0, 0.11]], "relaxed_in": "r²SCAN", "starting_structure": "a calculated one from the Alexandria database"}, "ground_state": {"method": "r²SCAN", "program": "our DFT code", "energy_above_hull_meV_per_atom": 15, "magnetic_order": "none"}, "notes_on_the_results": {"notes": ["There are imaginary modes at 2 of the 8 wavevectors that were calculated. The lowest calculated mode is 19i cm⁻¹ at q = (0, 1/2, 1). It has 97% of its kinetic energy on Au, and moves the atoms mostly perpendicular to c. Au moves furthest. So the crystal would probably distort at 0 K, unless zero-point motion prevents it. Heat can make such a structure stable, which harmonic phonons can't show.", "The sums over the modes don't count as values, since they need every mode to be real. With every imaginary mode, which is 0.8% of all, taken as a real one of the same size, the sums over the zone give a mean frequency of 166 cm⁻¹, a zero-point energy of 30.9 meV per atom, and at 298 K an entropy of 37.2 and a heat capacity of 23.4 J/(K·mol of atoms).", "The remaining notes are on the crystal's structure and ground state.", "In r²SCAN, a gap as narrow as this crystal's is often half the real one, or less."]}, "run_times": {"this_property": ["Our DFT code, r²SCAN single point, 7 runs (4 atoms, 800 k-points): 12 to 48 s each on 4 vCPUs (AMD EPYC), summing to 3.7 min.", "Our DFT code, r²SCAN single point, 27 runs: from 20 s (8 atoms, 400 k-points) to 55 s (16 atoms, 200 k-points) on 16 vCPUs, summing to 16 min.", "Our DFT code, r²SCAN DFPT permittivity and Born charges with their ground state (4 atoms, 338 k-points, further k-points of its own for the field's response): 31 s on 4 vCPUs (AMD EPYC).", "phonopy, phonon spectrum and thermal properties from given force constants (4 atoms): 2 s on 4 vCPUs (AMD EPYC).", "phonopy, phonon density of states from given force constants (4 atoms): 2 s on 4 vCPUs (AMD EPYC).", "phonopy, phonon dispersion from given force constants (4 atoms): 1 s on 4 vCPUs (AMD EPYC).", "Together these used 4.4 vCPU-hours."]}}